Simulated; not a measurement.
{"formula": "ZnSiAsP", "space_group": "I2_12_12_1", "property": "point defect", "of": {"defect": "O on As's site"}, "method": {"name": "r²SCAN supercell at one k-point, searched from several starting structures in PBEsol, corrected for its size, and set against HSE06's band edges", "program": "VASP 6.6.1, with our DFT code for the band edges and the permittivity, and pydefect 0.10.1 for the correction"}, "notes": ["Charges from +1 to −1 were calculated, in a supercell of 48 atoms whose images lie 10.2 Å apart. There, at one mean-value k-point, away from Γ, VASP relaxed eleven defect structures with PBEsol, and then, with r²SCAN, the best at each charge that the defect held. A relaxation stops, often at its first step in the second functional, once it is predicted to gain under 4 meV more in the first or 8 meV in the second, and that gain is counted. One that runs out of steps may have up to 50 meV left. The size correction (after Kumagai and Oba) uses a static permittivity of 11.9.", "O₂ is taken as no richer than at 1000 K and 1 bar, and all else is at 0 K.", "Only the nearest neighbours are listed, so longer bonds may be left out.", "The remaining notes are on the crystal's structure and ground state.", "The gap in r²SCAN is typically 20 to 30% too narrow, by our tests."], "values": {"host_band_gap_eV": 1.81, "stable_charges": [1, -1], "transition_levels": [{"charges": "+1/-1", "above_valence_band_eV": 1.1, "below_conduction_band_eV": 0.72}], "formation_energy_with_fermi_level_at_valence_band_top_eV": {"+1": 1.32, "0": 2.67, "-1": 3.52}, "formation_energy_with_fermi_level_in_mid_gap_eV": 2.23, "growth_for_these_energies": {"favours_the_defect": "most", "chemical_potentials_from_elements_at_0_K_eV": {"O": -4.53, "As": -0.55}, "in_equilibrium_with": ["the phases into which the crystal would decompose, in its place", "elemental Zn", "solid ZnSiAs₂ from the Materials Project", "solid SiO₂ from the Materials Project"]}, "capture_of_a_carrier": {"charge_before": 0, "captures": "electron", "zero_phonon_line_eV": 0.97, "relaxation_energy_eV": 0.74, "mean_phonon_energy_meV": 25, "huang_rhys_factor": 29.8, "classical_barrier_to_nonradiative_capture_eV": 0.02, "emission_peak_if_radiative_eV": null, "emission_width_at_300_K_eV": null}}, "structure": {"cell": {"a": 5.471, "b": 5.509, "c": 10.694}, "sites": [["Zn", "4c", 0, 0.25, 0.1175], ["Si", "4c", 0, 0.25, 0.6213], ["As", "4a", 0.26, 0, 0.25], ["P", "4b", 0.25, 0.5197, 0]], "relaxed_in": "r²SCAN", "starting_structure": "a calculated one from the Materials Project"}, "ground_state": {"method": "r²SCAN", "program": "our DFT code", "energy_above_hull_meV_per_atom": 8, "magnetic_order": "none"}, "notes_on_the_results": {"notes": ["Aligned by the mean electrostatic potential, HSE06's valence-band top lies 0.27 eV below r²SCAN's, and its conduction-band bottom 0.12 eV above r²SCAN's, whose gap is 1.42 eV with the supercell's settings. Unless it is said below, a deep level stays put while those edges move, so its depth changes by that edge's shift.", "The level (+1/−1) takes more than one electron at once (negative U), and there the charge 0 lies 0.25 eV higher.", "At a charge of +1, it has 2 Si at 1.71 Å, where As had 2 Si at 2.35 Å and 2 Zn at 2.44 Å (of which 2 Zn are now 3.30 Å away), and lies 0.8 Å off the site. At a charge of −1, it has 1 Si at 1.63 Å and 2 Zn at 2.05 to 2.22 Å, where As had 2 Si at 2.35 Å and 2 Zn at 2.44 Å (of which 1 Si is now 2.99 Å away), and lies 0.9 Å off the site, and one Zn atom has moved 1.0 Å towards the defect's site.", "These energies put the crystal 8 meV per atom above its competing phases of other formulas, which is within the functional's error, so it is taken as level with them, which narrows the chemical potentials' range or fixes them.", "At a charge of 0 the defect can capture an electron from the conduction-band bottom, which frees 0.97 eV. The atoms then move, by 7.5 amu^½ Å in mass-weighted distance, and give 0.74 eV to phonons, so the emission peaks at 0.23 eV. Of that relaxation, 0.04 eV is the correction for the cell's size, mostly for the ions' polarisation beyond it. The motion and its forces are only those within the cell. By the forces that set off that motion, the phonons' mean energy is 25 meV, and so the Huang–Rhys factor is 30. That makes the band 0.32 eV wide at half its height in the cold, and 0.48 eV at 300 K. The two states' parabolas cross 0.02 eV up, which is the classical barrier to capture without light. Any error in HSE06's gap passes into these energies. This capture is at the level (0/−1), 0.84 eV above the valence-band top and 0.97 eV below the conduction-band bottom. That isn't among the levels above, since the state at a charge of 0 misses being stable by 0.25 eV where it comes nearest. In that state, with one unpaired electron and 48% of the atoms' spin on one Si, it has 1 Si at 1.67 Å and 2 Zn at 2.13 to 2.16 Å, where As had 2 Si at 2.35 Å and 2 Zn at 2.44 Å (of which 1 Si is now 2.96 Å away), and lies 0.6 Å off the site. Stiff modes rule the phonons' mean energy, so the Huang–Rhys factor is a lower bound. By these energies so much of what the capture frees goes to phonons that it would hardly give light, so its peak and width are only for information. In our tests in GaN, this method's emission peaks were 0.15 to 0.9 eV too low."], "on_the_method": {"known_error": "Twenty donors' levels were 0.15 eV from measured ones on average, but the seven deeper than 0.1 eV were 0.4 off and the worst 1.4; formation energies were 0.5 eV off for Schottky and Frenkel pairs, nearly all in halides, and a like calculation of neutral oxygen vacancies was 0.8 eV off."}}, "run_times": {"this_property": ["Our DFT code, r²SCAN single point (8 atoms, 72 k-points): 11 s on 4 vCPUs (Intel Xeon Platinum 8259CL).", "Our DFT code, HSE06 single point with band energies (8 atoms, 5×5×5 k-mesh, bands at 3 k-points): 69 s on 16 vCPUs (AMD EPYC).", "Our DFT code, r²SCAN single point with band energies (8 atoms, 128 k-points, bands at 4 k-points): 10 s on 4 vCPUs (AMD EPYC).", "Our DFT code, r²SCAN DFPT Γ-point phonons, permittivity and Born charges with their ground state (8 atoms, 128 k-points, 432-point k-mesh for the density and further k-points of its own for the field's response): 43 s on 16 vCPUs (AMD EPYC).", "pydefect, finite-size charge corrections, 15 runs: 2 to 3 s each on 4 vCPUs (AMD EPYC), summing to 31 s.", "Its runs, timed or not, include those on the perfect crystal, and any on an element, but not those behind its hull of competing phases."]}}